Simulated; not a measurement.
{"title": "On GaF₃(01-12) at its fivefold site, one Ga atom takes 2 THF", "sort": "ligand addition", "process": "A model of a step in thermal atomic layer etching. Materials and reagents are varied systematically, so this pair needn't be a known or workable etch.", "surface": "GaF₃(01-12) at its fivefold site. The reacting atom is one of the top Ga atoms, chosen for its low coordination. It starts with 5 F as neighbours, of which no F is terminal.", "notation": "Each energy is that of its equation's right side less the left, so it's negative where energy is released. What isn't in square brackets is a gas. THF is tetrahydrofuran.", "series": [{"series": "On fluorides and fluorinated surfaces, a metal atom takes 2 THF", "what_changes": "the surface", "here": "GaF₃(01-12) at its fivefold site"}, {"series": "On GaF₃(01-12) at its fivefold site, one Ga atom takes 2 of a neutral base", "what_changes": "the ligand", "here": "THF"}, {"series": "On GaF₃(01-12) at its fivefold site, one Ga atom takes one THF after another", "what_changes": "their number", "here": 2}], "method": {"slab": "The slab was cut from the crystal, at r²SCAN+rVV10's lattice, as a stoichiometric and nonpolar one whose ending the learned potential PET-MAD chose. Both its sides were relaxed in r²SCAN+rVV10 before its lowest atoms were held. For this record DFT relaxed all but the 56 held atoms of the slab's 192 (Ga₄₈F₁₄₄), in a periodic cell of 14.21 by 14.21 Å at 86° (2.01 nm²) that is 30 Å high.", "dft": "Plane-wave PAW DFT in our DFT code, with a cutoff of 570 eV (around which the plane waves fade out), the Γ point alone, Gaussian smearing of 0.02 eV and a dipole correction. Each gas is one molecule in a box, at the same cutoff. Structures were converged on r²SCAN+rVV10's own forces, to 0.03 eV/Å unless a doubt says otherwise, by our optimiser, in which a learned potential only chooses the next point. Each energy is then a single point with a search for lower electronic states, magnetic ones included. The values in HSE06-D3(BJ), rev-vdW-DF2, RPBE and ωB97M-V are such single points on r²SCAN+rVV10's structures, and not those methods' own minima or saddles. RPBE has no dispersion term, so can put a state that dispersion binds, as it does a large adsorbed molecule, far too high.", "search": "Each changed surface was searched with the potential PET-MAD-S 1.6, learned from r²SCAN without spin, with D3(BJ) added, in 144 to 480 relaxations from random starts, short hot dynamics, ligands placed anew and hops of anions. Only forms in which every ligand is whole and bonded to the reacting atom, and no other metal atom has moved by over 1.6 Å, were counted. Those counts include a deeper search, from new starts and with more moves of anions, for the surface without its Ga atom and 3 F. The vacancy was also searched without the limit on moves. More starts were then made from these states' forms and their relatives' (with other ligands, or more or fewer, on this slab or a like one), and most were first relaxed and ranked with a second learned potential. Such a start led DFT to the given form of [the surface without its Ga atom and 3 F, with its other metal atoms free to change sites]. This record's counts and times leave out that ranking, and the starts that weren't kept. Molecules' shapes and spins were searched with the learned potential OrbMol-v2. DFT relaxed the lowest one or few of each, and its own lowest is given. A lower form may exist.", "crystal": "The bulk crystal is GaF₃ in the space group R-3c, relaxed in r²SCAN+rVV10, with a 5×5×5 mesh of k-points."}, "known_errors": ["This sort of step hasn't been checked against measurements on surfaces.", "A search with twice the effort and another seed led DFT to a form of one of the changed surfaces over 0.1 eV lower in 11 of 46 repeated cases (by up to 1.33 eV). Those repeats were made without any deeper search. On halides, slabs with 1.5 to 2.1 times the atoms changed 12 cases' energies by 0.076 eV on average (2.1% of their mean size), and by at most 0.22. VASP, on the same structures and where it found the same total moments, changed 26 cases' energies by 0.035 eV on average (1.3% of their mean size), and by at most 0.18. A finer k-mesh changed 24 cases' energies by 0.007 eV on average (0.2% of their mean size), and by at most 0.08.", "With two or more ligands on the atom, one search alone can miss a far lower form. ", "Molecules and crystals passed our check of the changes between like cases, against measured or tabulated enthalpies, which include the vibrations that these energies lack. r²SCAN+rVV10's mean errors, with their shares of the enthalpies' mean size, were 0.17 eV (5%) for 19 sublimations of halides, 0.10 eV (9%) for 13 gaseous dimers and adducts, 0.31 eV (33%) for 9 gas reactions that each exchange two to four F for Cl (half of it from InF₃ alone) and 0.33 eV (35%) for 4 reactions that form gaseous acetylacetonates. In the first two groups its values mostly lie above the enthalpies. On r²SCAN+rVV10's structures the four shares were 4, 8, 50 and 52% in HSE06-D3(BJ); 11, 10, 39 and 46% in rev-vdW-DF2; 43, 42, 41 and 53% in RPBE; 4, 5, 35 and 24% in ωB97M-V.", "Energies are electronic ones, extrapolated to no smearing, with no zero-point, thermal or entropy terms and no spin–orbit coupling. They hold for this slab and coverage, and the slab's size wasn't varied for this case.", "These are differences between minima. No barrier was calculated, nor any decomposition of the ligands, and each gas is the one written molecule, though some would condense or form larger ones."], "values": [{"quantity": "energy for the atom to leave as its plain halide", "definition": "[the starting surface] → [the surface without its Ga atom and 3 F] + GaF₃", "eV": {"r²SCAN+rVV10": 4.76, "HSE06-D3(BJ)": 4.23, "rev-vdW-DF2": 3.73, "RPBE": 2.28, "ωB97M-V": 4.55}, "agreement": "The 4 methods with dispersion agree on the sign, and span 1.03 eV, or 22% of r²SCAN+rVV10's value. RPBE, without dispersion, has the same sign as r²SCAN+rVV10."}, {"quantity": "energy of the whole removal from this site", "definition": "[the starting surface] + 2 THF → [the surface without its Ga atom and 3 F] + GaF₃(THF)₂", "eV": {"r²SCAN+rVV10": 2.36, "HSE06-D3(BJ)": 2.17, "rev-vdW-DF2": 1.74, "RPBE": 1.17, "ωB97M-V": 2.26}, "agreement": "The 4 methods with dispersion agree on the sign, and span 0.62 eV, or 26% of r²SCAN+rVV10's value. RPBE, without dispersion, has the same sign as r²SCAN+rVV10."}, {"quantity": "energy of the vacancy's healing", "definition": "[the surface without its Ga atom and 3 F] → [the surface without its Ga atom and 3 F, with its other metal atoms free to change sites]", "eV": {"r²SCAN+rVV10": -1.06, "HSE06-D3(BJ)": -1.05, "rev-vdW-DF2": -1.06, "RPBE": -1.36, "ωB97M-V": -1.1}, "agreement": "The 4 methods with dispersion agree on the sign, and span 0.05 eV, or 5% of r²SCAN+rVV10's value. RPBE, without dispersion, has the same sign as r²SCAN+rVV10."}, {"quantity": "energy of the whole removal from the bulk crystal", "definition": "[one Ga atom's share of the bulk crystal] + 2 THF → GaF₃(THF)₂", "eV": {"r²SCAN+rVV10": 0.53, "HSE06-D3(BJ)": 0.46, "rev-vdW-DF2": 0.23, "RPBE": 0.03, "ωB97M-V": 0.46}, "agreement": "The 4 methods with dispersion agree on the sign, and span 0.30 eV, or 57% of r²SCAN+rVV10's value."}], "notes": ["In 144 relaxations, from the site as it was prepared, the potential found no minimum for the Ga atom with 2 THF on it, or for a state on the way to it. Most often a ligand was no longer bonded to the reacting atom. So the values that need it aren't given.", "The energies of leaving and removal are to the vacancy at the atom's own site. Adding the energy of healing gives them once its neighbours have moved."], "states": {"about": "All of these are r²SCAN+rVV10's, unless a key names another method. An atom's number is its place in the cell, and a bonded neighbour is any atom within about 1.3 times the sum of the covalent radii. A slab's gap and edges are those of the whole thin slab at its k-points, surface states and underside included, so they aren't the material's own. Where a molecule has no bound empty level, its LUMO is a state of its box. The dipole is the whole cell's, and is positive where its positive end is on top. Numbers differ from state to state. Positions are those of the reacting atom, its ligands and their bonded neighbours, or of the atoms around a vacancy, with the vacuum along +z.", "each": [{"state": "the starting surface", "formula": "Ga₄₈F₁₄₄", "bonded_neighbours_Å": {"Ga44": "F173 1.83, F96 1.84, F172 1.84, F171 1.85, F175 1.85"}, "bonds_that_tie_it_to_the_surface_Å": {"Ga44": [1.83, 1.84, 1.84, 1.85, 1.85]}, "bader_charges_e": {"Ga44": 2.23}, "gap_eV": {"r²SCAN+rVV10": 4.49, "HSE06-D3(BJ)": 6.03}, "band_edges_from_the_vacuum_eV": {"r²SCAN+rVV10": {"highest_filled": -10.25, "lowest_empty": -5.76}, "HSE06-D3(BJ)": {"highest_filled": -11.43, "lowest_empty": -5.4}}, "dipole_e_Å": 0.0, "positions_Å": "Ga44 1.17 7.77 14.68; F96 -0.48 7.32 15.37; F171 2.97 8.10 14.45; F172 1.01 9.45 15.44; F173 0.60 8.18 12.99; F175 1.55 5.98 14.48"}, {"state": "the surface with 1 THF on its Ga atom", "formula": "Ga₄₈C₄H₈OF₁₄₄", "other_starts_relaxed_by_dft_lie_higher_by_eV": [0.06, 0.16], "bonded_neighbours_Å": {"Ga44": "F96 1.88, F172 1.88, F171 1.88, F175 1.89, F173 1.94, O193 1.95"}, "bonds_that_tie_it_to_the_surface_Å": {"Ga44": [1.88, 1.88, 1.88, 1.89, 1.94]}, "ligands'_bonds_to_metal_atoms_Å": ["THF: O193–Ga44 1.95"], "rise_from_its_starting_place_Å": 0.29, "bader_charges_e": {"Ga44": 2.23, "O193": -1.11, "sum over the ligands": 0.15}, "gap_eV": {"r²SCAN+rVV10": 3.27, "HSE06-D3(BJ)": 4.52}, "dipole_e_Å": 0.94}, {"state": "THF", "formula": "C₄H₈O", "bader_charges_e": {"O1": -1.09}}, {"state": "the surface without its Ga atom and 3 F", "formula": "Ga₄₇F₁₄₁", "other_starts_relaxed_by_dft_lie_higher_by_eV": [0.08, 0.1, 0.12, 0.19], "bonded_neighbours_Å": {"F170": "Ga40 1.77", "F172": "Ga44 1.72", "F95": "Ga15 1.73", "Ga47": "F180 1.72, F158 1.84, F173 1.89, F166 1.92, F76 1.93", "Ga44": "F172 1.72, F168 1.85, F169 1.89, F98 1.91, F171 1.92", "Ga45": "F179 1.72, F140 1.83, F127 1.86, F148 1.94, F167 1.97", "Ga31": "F174 1.86, F138 1.87, F141 1.90, F139 1.91, F137 1.92, F140 1.94"}, "gap_eV": {"r²SCAN+rVV10": 4.33, "HSE06-D3(BJ)": 5.87}, "dipole_e_Å": 0.64, "positions_Å": "Ga31 8.52 7.81 14.83; Ga44 1.09 4.17 14.93; Ga45 5.00 7.67 15.12; Ga47 1.45 11.27 14.92; F95 12.64 7.85 16.36; F170 0.66 8.26 12.97; F172 1.39 5.84 15.25"}, {"state": "GaF₃(THF)₂", "formula": "GaC₈H₁₆O₂F₃", "bonded_neighbours_Å": {"Ga1": "F3 1.76, F4 1.77, F2 1.78, O18 2.08, O5 2.08"}, "bader_charges_e": {"Ga1": 2.11, "F2": -0.77, "F3": -0.75, "F4": -0.75, "O5": -1.1, "O18": -1.1}, "homo_lumo_gap_eV": {"r²SCAN+rVV10": 6.79, "HSE06-D3(BJ)": 7.59}, "positions_Å": "Ga1 8.02 10.70 10.79; F2 8.97 9.68 9.67; F3 6.28 10.40 10.77; F4 8.95 11.85 11.75; O5 7.76 12.15 9.33; C6 7.08 11.74 8.12; C7 8.19 11.36 7.14; C8 9.45 12.07 7.69; C9 8.94 12.87 8.88; H10 6.50 12.59 7.77; H11 6.41 10.93 8.40; H12 8.34 10.28 7.13; H13 7.94 11.68 6.13; H14 10.18 11.33 8.02; H15 9.92 12.72 6.95; H16 8.61 13.87 8.59; H17 9.61 12.93 9.73; O18 8.22 9.31 12.32; C19 9.56 9.06 12.82; C20 10.08 7.88 12.00; C21 8.80 7.15 11.53; C22 7.65 7.99 12.08; H23 9.46 8.81 13.88; H24 10.11 9.99 12.71; H25 10.64 8.24 11.15; H26 10.73 7.25 12.60; H27 8.77 7.13 10.44; H28 8.75 6.13 11.90; H29 7.30 7.62 13.05; H30 6.81 8.13 11.41"}, {"state": "GaF₃", "formula": "GaF₃", "bonded_neighbours_Å": {"Ga1": "F4 1.72, F2 1.72, F3 1.72"}, "bader_charges_e": {"Ga1": 2.07, "F4": -0.69}}, {"state": "the surface without its Ga atom and 3 F, with its other metal atoms free to change sites", "formula": "Ga₄₇F₁₄₁", "other_starts_relaxed_by_dft_lie_higher_by_eV": [0.74, 0.94, 0.95, 1.15, 1.26], "bonded_neighbours_Å": {"F172": "Ga45 1.95, Ga44 1.96", "Ga45": "F95 1.85, F170 1.86, F169 1.90, F172 1.95, F97 1.98, F96 1.99", "F169": "Ga45 1.90, Ga47 1.97", "F170": "Ga45 1.86, Ga40 1.89", "F95": "Ga45 1.85, Ga15 1.92", "Ga15": "F174 1.71, F179 1.89, F99 1.90, F177 1.91, F95 1.92", "Ga31": "F139 1.72, F138 1.84, F137 1.90, F166 1.91, F127 2.01", "Ga16": "F102 1.85, F101 1.87, F100 1.89, F177 1.90, F99 1.91, F98 1.93"}, "gap_eV": {"r²SCAN+rVV10": 4.44, "HSE06-D3(BJ)": 5.98}, "dipole_e_Å": 0.3}]}, "run_times": ["r²SCAN+rVV10 relaxation in our DFT code, with the learned potential PET-MAD choosing the steps, 15 runs (188 to 205 atoms): 59 to 362 s each on 16 vCPUs (AMD EPYC, AMD EPYC 9755, Intel Xeon).", "r²SCAN+rVV10 single point in our DFT code, with a search for lower electronic states, 15 runs (188 to 205 atoms): 98 to 352 s each on 16 vCPUs (AMD EPYC, AMD EPYC 9755, Intel Xeon 6975P-C).", "search for low forms with the learned potential PET-MAD and D3(BJ), 6 runs (188 to 205 atoms): 2,524 to 4,671 s each on 16 vCPUs (AMD EPYC, Intel Xeon).", "search for low forms with the learned potential PET-MAD and D3(BJ) (192 atoms): 2,441 s on 32 vCPUs (Intel Xeon).", "rev-vdW-DF2 single point in our DFT code, with a search for lower electronic states, 4 runs (188 to 205 atoms): 71 to 220 s each on 16 vCPUs (AMD EPYC, AMD EPYC 9755, Intel Xeon 6975P-C).", "RPBE single point in our DFT code, with a search for lower electronic states, 4 runs (188 to 205 atoms): 50 to 176 s each on 16 vCPUs (AMD EPYC, AMD EPYC 9755, Intel Xeon 6975P-C).", "HSE06-D3(BJ) single point in our DFT code, with a search for lower electronic states, 2 runs (188 to 192 atoms): 20 to 21 s each on one H200.", "ωB97M-V single point in our DFT code, with a search for lower electronic states (192 atoms): 58 s on one H200.", "HSE06-D3(BJ) single point in our DFT code, with a search for lower electronic states, 2 runs (188 to 205 atoms): 21 to 24 s each on one H100.", "ωB97M-V single point in our DFT code, with a search for lower electronic states, 3 runs (188 to 205 atoms): 59 to 76 s each on one H100.", "search for a molecule's low forms with the learned potential OrbMol-v2, 3 runs (4 to 30 atoms): 16 to 206 s each on 8 vCPUs (AMD EPYC).", "r²SCAN+rVV10 relaxation of a molecule in our DFT code, with the learned potential OrbMol-v2 choosing the steps, 3 runs (4 to 30 atoms): 16 to 128 s each on 16 vCPUs (AMD EPYC, Intel Xeon).", "r²SCAN+rVV10 single point of a molecule in our DFT code, with a search for lower electronic states, 2 runs (4 to 13 atoms): 29 to 41 s each on 8 vCPUs (AMD EPYC).", "rev-vdW-DF2 single point of a molecule in our DFT code, with a search for lower electronic states, 2 runs (4 to 13 atoms): 20 to 26 s each on 8 vCPUs (AMD EPYC).", "RPBE single point of a molecule in our DFT code, with a search for lower electronic states, 2 runs (4 to 13 atoms): 10 to 13 s each on 8 vCPUs (AMD EPYC).", "HSE06-D3(BJ) single point of a molecule in our DFT code, with a search for lower electronic states, 2 runs (4 to 13 atoms): 23 to 38 s each on 8 vCPUs (AMD EPYC).", "a run of our DFT code that needed more memory (13 atoms): 41 s on 8 vCPUs (AMD EPYC).", "ωB97M-V single point of a molecule in our DFT code, with a search for lower electronic states (13 atoms): 18 s on one H200.", "r²SCAN+rVV10 single point of a molecule in our DFT code, with a search for lower electronic states (30 atoms): 56 s on 16 vCPUs (AMD EPYC).", "rev-vdW-DF2 single point of a molecule in our DFT code, with a search for lower electronic states (30 atoms): 50 s on 16 vCPUs (Intel Xeon).", "RPBE single point of a molecule in our DFT code, with a search for lower electronic states (30 atoms): 24 s on 16 vCPUs (AMD EPYC).", "HSE06-D3(BJ) single point of a molecule in our DFT code, with a search for lower electronic states (30 atoms): 17 s on one H100.", "ωB97M-V single point of a molecule in our DFT code, with a search for lower electronic states (30 atoms): 23 s on one H100.", "ωB97M-V single point of a molecule in our DFT code, with a search for lower electronic states (4 atoms): 61 s on 8 vCPUs (AMD EPYC).", "r²SCAN+rVV10 single point of the bulk crystal in our DFT code, with a search for lower electronic states (8 atoms): 5 s on 16 vCPUs (AMD EPYC).", "rev-vdW-DF2 single point of the bulk crystal in our DFT code, with a search for lower electronic states (8 atoms): 5 s on 16 vCPUs (AMD EPYC).", "RPBE single point of the bulk crystal in our DFT code, with a search for lower electronic states (8 atoms): 4 s on 16 vCPUs (AMD EPYC).", "HSE06-D3(BJ) single point of the bulk crystal in our DFT code, with a search for lower electronic states (8 atoms): 56 s on 16 vCPUs (AMD EPYC).", "ωB97M-V single point of the bulk crystal in our DFT code, with a search for lower electronic states (8 atoms): 18 s on one H200."]}